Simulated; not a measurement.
{"material": "monolayer MoSSe (S side down) on Ni(110)", "family": "contacts to monolayer semiconductors", "design": {"channel": "S-down-MoSSe", "contact": "Ni", "face": "(110)"}, "method": "r²SCAN+rVV10 with PAW at 420 eV and 0.1 eV of Gaussian smearing relaxes one sheet on a slab at least 6.5 Å thick, from a structure that the learned potential PET-MAD has chosen and relaxed. A metal's values are the mean of two thicknesses. The free sheet's band edges are HSE06's, with spin–orbit shifts from r²SCAN in VASP.", "check_against_measurements": {"summary": "Against published spectra of 18 monolayers on clean conductors (such as those of Bruix et al.), hole barriers were 0.20 eV off (root mean square, and 0.64 at worst), and the change from one channel to another 0.13 eV off, while three monolayer transistors' electron barriers (Xing et al. and Liu et al.) were 0.16 to 0.63 eV under the calculated ones. The change from one contact to another is much less sure: in those spectra it was 0.23 eV off, no better than predicting no change (0.20), and in devices, mostly of thicker flakes that were calculated as one sheet, it was 0.34 eV off against 0.42, a gain that rests on one laboratory's series, with only 5 of 14 large calculated changes measured at half their size or more. One more measured contact gave no result, as its relaxation didn't settle. A later comparison, with one spectrum each of MoSSe, WSSe, PtTe₂, phosphorene, arsenene and PbI₂ (such as that of Sakano et al.), was worse: their hole barriers were 0.38 eV off (0.73 for phosphorene), and a change of channel 0.41 eV, against 0.73 for predicting none. Beyond those, only the dichalcogenides of Mo and W, PtSe₂, InSe and GaSe were compared. The other properties, the metallic compounds and most of the other contacts weren't.", "properties": {"electron barrier": {"bar": "missed, with an error of 0.23 eV in a change of contact in spectra, against 0.20 for predicting no change, though it met the bar in devices and, over all the spectra, for a change of channel", "least_change_taken_as_resolved": "0.45 eV"}, "hole barrier": {"bar": "missed, with an error of 0.23 eV in a change of contact in spectra, against 0.20 for predicting no change, though it met the bar in devices and, over all the spectra, for a change of channel", "least_change_taken_as_resolved": "0.45 eV"}}, "failed": {"a barrier's change between two contacts, against spectra": "an error in a change of 0.23 eV, against a bar of 0.40 and 0.20 for predicting no change, though it beat that against devices"}}, "no_result": "The electrons did not reach self-consistency.", "run_times": ["starting structure from the learned potential PET-MAD, 2 runs (137 to 151 atoms): 138 to 145 s each on 16 vCPUs (AMD EPYC).", "r²SCAN+rVV10 relaxation in our DFT code, 3 runs (137 to 151 atoms): 5,842 to 10,350 s each on 60 vCPUs (AMD EPYC, Intel Xeon).", "a step, with no result: 8,025 s on 60 vCPUs (Intel Xeon).", "r²SCAN+rVV10 single point in our DFT code (137 atoms): 10,010 s on 60 vCPUs (AMD EPYC)."]}